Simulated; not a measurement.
{"material": "amorphous Hf₈₂Nb₁₈ oxide", "family": "amorphous high-κ oxides", "design": {"base": "Hf", "second": "Nb", "second_percent": 18, "third": null, "third_percent": 0, "fourth": null, "fourth_percent": 0, "nitrogen": 0}, "nominal_atomic_percent": {"Hf": 26.54, "Nb": 5.83, "O": 67.64}, "method": "One cell of this glass, which learned potentials quenched from the melt and DFT then relaxed. One cell's values scatter about the glass's. Springs kept the hot anions from pairing. So fast a quench leaves more disorder than a real glass has, and the composition may really crystallise or unmix. VASP then calculated the cells in r²SCAN+rVV10 at one k-point, without spin. A cell counts as relaxed if no force is over 0.15 eV/Å. A learned potential proposes how the ions follow a strain or a field, and directions in which it slides are pinned. That can leave one cell's modulus a fifth too high. The moduli are Voigt's averages, an upper bound. Neighbours are counted within 1.32 times the cation's usual distance to its three nearest anions, and their means are over the cations. The mean bond length averages each kind of bond's median. The formation energy is from the elements' crystals and molecules, whose runs had their own cutoff and k-meshes, with no correction. The electrons' responses are plain r²SCAN's. The spectrum is of independent electrons on a finer mesh, with the empty bands raised by HSE06's shift. Tauc's line is fitted where α is 30,000 to 200,000 per cm, and no gap is given where it ends well below the cells' lowest transitions. The index is at 633 nm, from ε∞ in a finite field, with that spectrum's dispersion.", "check_against_measurements": {"summary": "Against measurements on dense films and bulk glasses of oxides and oxynitrides, this method's mean error, and its root-mean-square error in a change, were: density 1% low and 5% (45 cases); Young's modulus 18% low and 21% (29 cases); index 1% high and 3% (34 cases); dielectric constant κ 3% low and 37% (76 cases); Tauc gap 13% low and 23% (31 cases, and 1 with no value). Over amorphous materials of all sorts, they were 1% high and 2% for 50 bond lengths, and 1% high and 13% for 53 coordination numbers. No formation energy or thermal conductivity was compared.", "properties": {"density": {"bar": "met", "least_change_taken_as_resolved": "12%"}, "Young's modulus": {"bar": "missed, with an error in a change of 21% (23% among films), against a bar of 11% and 64% for predicting no change", "least_change_taken_as_resolved": "26%"}, "refractive index": {"bar": "missed, with an error in a change of 4.1% among films, against a bar of 3.5% and 19% for predicting no change", "least_change_taken_as_resolved": "7%"}, "dielectric constant κ": {"bar": "missed, with an error in a change of 37% (45% among films), against a bar of 15% and 90% for predicting no change", "least_change_taken_as_resolved": "57%"}, "Tauc gap": {"bar": "missed, with an error in a change of 23%, against a bar of 9% and 39% for predicting no change", "least_change_taken_as_resolved": "26%"}, "mean bond length": {"bar": "missed, with an error in a change of 2.7% among films, against a bar of 2% and 22% for predicting no change", "least_change_taken_as_resolved": "4%"}, "mean coordination number": {"bar": "missed, with an error in a change of 13% (15% among films), against a bar of 10% and 69% for predicting no change", "least_change_taken_as_resolved": "17%"}}}, "atoms_in_the_cell": {"Hf": 27, "Nb": 6, "O": 69}, "density_g_per_cm3": 8.576, "youngs_modulus_gpa": 151.798, "mean_coordination": 6.485, "mean_bond_length_angstrom": 2.103, "formation_energy_ev_per_atom": -3.56, "static_dielectric_constant": 20.35, "refractive_index": 2.144, "tauc_gap_ev": 4.482, "bulk_modulus_gpa": 134.202, "shear_modulus_gpa": 57.873, "electronic_dielectric_constant": 4.44, "hse06_gap_between_levels_at_gamma_ev": 4.327, "failures": [], "structure_from_the_learned_potential": {"cubic_cell_side_angstrom": 10.802, "positions_angstrom": {"Hf": [[0.299, 3.219, 8.029], [0.627, 9.487, 3.129], [6.179, 8.186, 5.751], [5.358, 3.423, 10.019], [8.824, 1.509, 2.607], [3.818, 1.559, 2.217], [1.475, 5.621, 5.34], [9.494, 4.354, 4.242], [8.993, 6.307, 7.117], [3.984, 7.887, 3.358], [4.532, 4.769, 4.127], [7.372, 5.06, 1.493], [4.601, 9.566, 10.587], [6.492, 0.403, 7.88], [1.292, 8.362, 10.304], [3.35, 7.616, 7.145], [3.586, 3.55, 7.118], [6.523, 7.096, 9.538], [3.237, 10.671, 5.062], [2.774, 0.594, 8.373], [2.348, 3.252, 10.443], [8.479, 2.799, 10.16], [5.813, 1.766, 4.822], [0.538, 0.568, 0.48], [7.093, 3.714, 7.239], [4.111, 5.915, 0.671], [1.144, 2.313, 4.942]], "Nb": [[9.424, 9.273, 8.66], [0.572, 9.296, 6.285], [1.293, 5.908, 2.138], [7.266, 8.883, 1.681], [10.384, 5.662, 10.275], [8.972, 7.584, 3.948]], "O": [[0.704, 4.622, 3.621], [1.208, 9.523, 1.203], [2.784, 3.76, 5.143], [10.151, 8.991, 4.778], [3.203, 5.693, 6.616], [10.384, 5.349, 8.307], [1.965, 1.781, 1.137], [8.67, 4.785, 10.596], [8.019, 7.426, 5.737], [4.547, 7.506, 10.22], [4.939, 2.909, 3.321], [2.931, 7.278, 1.675], [10.069, 2.334, 4.189], [1.049, 10.727, 4.972], [5.387, 7.582, 7.573], [3.659, 4.743, 9.987], [5.373, 5.356, 2.254], [10.37, 5.504, 1.467], [10.168, 6.225, 5.197], [8.514, 3.569, 2.567], [8.36, 4.565, 5.926], [10.658, 9.923, 9.944], [7.714, 10.644, 1.708], [3.722, 2.287, 8.974], [2.583, 10.042, 9.908], [6.465, 10.043, 6.312], [4.778, 0.333, 3.864], [8.05, 7.923, 8.429], [7.511, 7.045, 0.734], [1.354, 6.374, 0.071], [1.571, 1.849, 6.881], [4.793, 10.609, 8.813], [0.331, 3.823, 10.178], [1.197, 1.588, 9.41], [4.467, 0.086, 1.14], [9.193, 8.503, 2.284], [5.325, 8.521, 1.996], [5.273, 6.665, 4.563], [9.058, 2.981, 8.235], [10.179, 7.568, 9.896], [6.77, 2.25, 9.057], [6.919, 3.16, 0.614], [2.5, 1.454, 3.783], [2.628, 9.388, 3.49], [10.53, 0.362, 2.431], [2.056, 4.055, 8.298], [10.437, 10.454, 7.416], [5.576, 3.825, 5.602], [4.203, 2.774, 0.662], [7.222, 8.5, 3.721], [0.302, 3.955, 6.057], [6.583, 9.089, 10.491], [2.563, 4.601, 1.478], [9.549, 1.61, 0.486], [8.336, 5.904, 3.273], [4.132, 1.349, 6.384], [8.156, 10.628, 8.773], [2.456, 9.881, 6.955], [7.459, 5.54, 8.221], [10.245, 8.032, 7.297], [7.459, 1.329, 3.941], [2.165, 7.75, 8.651], [6.002, 5.344, 10.559], [6.959, 1.822, 6.546], [4.176, 8.774, 5.365], [5.266, 4.119, 8.037], [1.645, 7.648, 5.869], [0.57, 7.419, 3.098], [2.854, 6.068, 3.832]]}}, "structure_relaxed_by_dft": {"cubic_cell_side_angstrom": 10.786, "positions_angstrom": {"Hf": [[0.294, 3.194, 8.009], [0.638, 9.479, 3.136], [6.181, 8.18, 5.73], [5.347, 3.405, 10.006], [8.818, 1.512, 2.587], [3.825, 1.562, 2.205], [1.468, 5.612, 5.339], [9.483, 4.343, 4.231], [8.983, 6.29, 7.11], [3.975, 7.866, 3.354], [4.522, 4.759, 4.124], [7.361, 5.057, 1.489], [4.601, 9.55, 10.569], [6.484, 0.412, 7.875], [1.287, 8.345, 10.308], [3.352, 7.614, 7.133], [3.564, 3.536, 7.106], [6.505, 7.074, 9.516], [3.248, 10.664, 5.055], [2.763, 0.586, 8.372], [2.333, 3.25, 10.429], [8.474, 2.797, 10.142], [5.809, 1.768, 4.816], [0.54, 0.559, 0.481], [7.077, 3.715, 7.217], [4.103, 5.902, 0.665], [1.143, 2.298, 4.926]], "Nb": [[9.411, 9.241, 8.66], [0.579, 9.284, 6.289], [1.284, 5.901, 2.137], [7.253, 8.871, 1.678], [10.366, 5.642, 10.258], [8.976, 7.568, 3.945]], "O": [[0.703, 4.612, 3.615], [1.22, 9.503, 1.218], [2.782, 3.759, 5.129], [10.141, 8.994, 4.782], [3.178, 5.68, 6.622], [10.379, 5.339, 8.287], [1.984, 1.764, 1.125], [8.639, 4.79, 10.567], [8.015, 7.41, 5.728], [4.532, 7.49, 10.199], [4.922, 2.912, 3.319], [2.903, 7.267, 1.671], [10.057, 2.332, 4.167], [1.053, 10.732, 4.981], [5.386, 7.565, 7.558], [3.65, 4.733, 9.966], [5.356, 5.366, 2.259], [10.339, 5.508, 1.466], [10.158, 6.213, 5.195], [8.508, 3.571, 2.546], [8.349, 4.561, 5.909], [10.632, 9.895, 9.963], [7.705, 10.632, 1.69], [3.708, 2.275, 8.982], [2.566, 10.039, 9.919], [6.443, 10.04, 6.302], [4.78, 0.333, 3.851], [8.038, 7.895, 8.406], [7.493, 7.038, 0.727], [1.351, 6.348, 0.056], [1.604, 1.85, 6.875], [4.771, 10.586, 8.785], [0.3, 3.8, 10.169], [1.175, 1.582, 9.397], [4.519, 0.126, 1.105], [9.172, 8.475, 2.266], [5.294, 8.501, 1.968], [5.258, 6.656, 4.567], [9.043, 2.984, 8.216], [10.151, 7.549, 9.884], [6.765, 2.239, 9.042], [6.915, 3.15, 0.612], [2.503, 1.453, 3.767], [2.631, 9.378, 3.49], [10.516, 0.351, 2.431], [2.042, 4.035, 8.308], [10.477, 10.438, 7.452], [5.579, 3.833, 5.592], [4.196, 2.816, 0.684], [7.21, 8.496, 3.714], [0.301, 3.937, 6.04], [6.576, 9.084, 10.446], [2.546, 4.592, 1.486], [9.548, 1.618, 0.492], [8.321, 5.895, 3.273], [4.142, 1.359, 6.365], [8.162, 10.614, 8.744], [2.475, 9.86, 6.944], [7.439, 5.519, 8.215], [10.225, 8.02, 7.282], [7.452, 1.342, 3.926], [2.138, 7.778, 8.624], [5.986, 5.33, 10.552], [6.951, 1.822, 6.537], [4.176, 8.759, 5.351], [5.243, 4.088, 8.025], [1.645, 7.638, 5.863], [0.535, 7.402, 3.119], [2.842, 6.066, 3.827]]}}, "run_times": ["melt and quench on the learned potential PET-MAD-S 1.6 (with VASP's single points, to correct its pressure), 6 runs (102 atoms): 7,033 to 10,134 s each on 4 vCPUs (AMD EPYC).", "r²SCAN+rVV10 relaxation in VASP, 6 runs (102 atoms): 496 to 2,110 s each on 16 vCPUs (AMD EPYC).", "r²SCAN response to a field in VASP, 4 runs (102 atoms): 2,289 to 3,598 s each on 16 vCPUs (AMD EPYC, Intel Xeon).", "r²SCAN+rVV10 force constants in VASP, 4 runs (102 atoms): 687 to 1,152 s each on 16 vCPUs (AMD EPYC).", "r²SCAN+rVV10 elastic constants in VASP, 6 runs (102 atoms): 1,010 to 1,857 s each on 16 vCPUs (AMD EPYC, Intel Xeon).", "HSE06 levels in VASP, 4 runs (102 atoms): 216 to 441 s each on 16 vCPUs (AMD EPYC, Intel Xeon).", "r²SCAN optical spectrum in VASP, 4 runs (102 atoms): 672 to 1,173 s each on 16 vCPUs (AMD EPYC)."]}